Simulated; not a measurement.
{"formula": "Bi3AsSe2", "space_group": "C2/c", "property": "plasma frequency and Fermi velocity", "method": {"name": "r²SCAN+rVV10", "program": "The DFT code and BoltzTraP2 26.3.1", "known_error": "In our tests on 28 metals, its plasma frequencies missed the measured ones by 13% in the median and were mostly too high, most of all in the magnets Fe and FeSn, at 1.7 and 2.6 times the measured."}, "notes": ["BoltzTraP2 interpolated the bands from 11238 irreducible k-points. The sums over the Fermi surface are at 300 K, without spin–orbit coupling. The plasma frequency is Drude's, unscreened. All electrons are taken to have one mean free path λ, which isn't calculated. Correlations that make electrons heavier are left out."], "caution": "The crystal's structure or ground state is in some doubt; see the notes after the results.", "structure": {"cell": {"a": 6.968, "b": 13.871, "c": 7.427, "beta": 113.91}, "sites": [["Bi", "4c", 0.25, 0.25, 0], ["Bi", "8f", 0.2392, 0.0779, 0.4997], ["As", "4e", 0, 0.9184, 0.25], ["Se", "4e", 0, 0.2452, 0.25], ["Se", "4e", 0, 0.584, 0.25]], "relaxed_in": "r²SCAN+rVV10", "starting_structure": "a calculated one from the Alexandria database"}, "values": {"plasma_frequency_eV": 6.43, "rms_fermi_velocity_1e5_m_per_s": 9.32, "resistivity_times_mean_free_path_1e-16_ohm_m2": 11.9, "lowest_plasma_frequency_eV": 4.86, "highest_plasma_frequency_eV": 7.24, "resistivity_times_mean_free_path_along_best_axis_1e-16_ohm_m2": 9.59, "resistivity_times_mean_free_path_along_worst_axis_1e-16_ohm_m2": 19.0}, "ground_state": {"method": "r²SCAN+rVV10", "program": "dft", "energy_above_hull_meV_per_atom": 125, "magnetic_order": "none"}, "notes_on_the_results": {"notes": ["The plasma frequency is 7.24 eV at 16° from c, 6.92 along b and 4.86 at 16° from the normal to the bc plane, with a root mean square of 6.43. On their own k-mesh, these sums have 0.50 states per eV and atom at the Fermi level.", "The resistivity times λ is 9.59 × 10⁻¹⁶ Ω m² at 17° from c, 10.4 along b and 19.0 at 17° from the normal to the bc plane, with a harmonic mean of 11.9.", "The remaining notes are on the crystal's structure and ground state.", "Started from a learned potential's guess instead, DFT relaxes the crystal into another form, with space group C2/c and 27.38 Å³ per atom, which is 6 meV per atom lower, and which the energy above the hull doesn't count."]}, "run_times": {"this_property": ["r²SCAN+rVV10 single point with band energies, 19 runs (12 atoms, 180 k-points): from 15 s (bands at 78 k-points) to 1.8 min (bands at 1,605 k-points) on 16 vCPUs (AMD EPYC), summing to 19 min.", "BoltzTraP2, band interpolation and Boltzmann transport, 4 runs (12 atoms, 6 bands): from 6 s (78 irreducible k-points) to 15 s (1,450 irreducible k-points) on 4 vCPUs (AMD EPYC), summing to 34 s.", "BoltzTraP2, band interpolation and Boltzmann transport, 2 runs (12 atoms, 6 bands): 62 s (4,090 irreducible k-points) and 8.1 min (11,238 irreducible k-points) on 32 vCPUs (AMD EPYC).", "Together these used 9.9 vCPU-hours."]}}